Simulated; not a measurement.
{"series": "Ions by the loss of H from AlH(OH)ₙ, in the gas", "what_changes": "the number of OH ligands, n", "about": "These values are gathered from the members' own records, and the series may have further members that aren't given here. A pair of members is compared in the methods that have both. The methods disagree on it if two put it in opposite orders, each by more than any stated margin, and it's otherwise too close to tell if one is within that margin. Signs are counted likewise. A percentage is null where the mean size is within the margin. Agreement between methods doesn't show that they're right.", "quantities": [{"quantity": "the threshold at 0 K of dissociative attachment, with the electron on what is lost, in eV", "methods_and_checks": ["A threshold is the least energy that an electron has to bring for the parts at rest, with no barrier or resonance calculated, and a negative one means that the step gives out energy. Single points in PySCF, in a triple-zeta basis with diffuse functions (quadruple zeta for CCSD(T)), on ωB97X-D3(BJ) structures, with a shared spin–orbit shift and, unless the value is vertical, zero-point energy. A member may never have been made. Each ion has the lowest form that any start reached. Other isomers weren't searched for, and may lie lower. Thresholds of attachment aren't checked against measurements."], "members": [{"member": "e⁻ + AlH → Al + H⁻", "ωB97M-V": 2.35, "PBE0-D3(BJ)": 2.3, "r²SCAN-D4": 2.22, "B2GP-PLYP-D3(BJ)": 2.45, "CCSD(T)": 2.34}, {"member": "e⁻ + AlH(OH) → Al(OH) + H⁻", "ωB97M-V": 0.54, "PBE0-D3(BJ)": 0.93, "r²SCAN-D4": 1.03, "B2GP-PLYP-D3(BJ)": 0.94, "CCSD(T)": 0.73}, {"member": "e⁻ + AlH(OH)2 → Al(OH)2 + H⁻", "ωB97M-V": 2.96, "PBE0-D3(BJ)": 2.86, "r²SCAN-D4": 2.78, "B2GP-PLYP-D3(BJ)": 3.07, "CCSD(T)": 2.95}], "agreement": {"margin": 0.05, "all methods": {"on_each_member's_sign": {"agree": 3, "disagree": 0}, "on_each_pair's_order": {"agree": 3, "disagree": 0}}, "PBE0-D3(BJ) against ωB97M-V": {"on_each_member's_sign": {"agree": 3, "disagree": 0}, "on_each_pair's_order": {"agree": 3, "disagree": 0}, "mean_difference": 0.08, "mean_absolute_difference_as_percent_of_the_mean_size": 9.2, "mean_absolute_difference_in_changes_between_members_as_percent_of_their_mean_size": 20.2}, "r²SCAN-D4 against ωB97M-V": {"on_each_member's_sign": {"agree": 3, "disagree": 0}, "on_each_pair's_order": {"agree": 3, "disagree": 0}, "mean_difference": 0.06, "mean_absolute_difference_as_percent_of_the_mean_size": 13.7, "mean_absolute_difference_in_changes_between_members_as_percent_of_their_mean_size": 27.7}, "B2GP-PLYP-D3(BJ) against ωB97M-V": {"on_each_member's_sign": {"agree": 3, "disagree": 0}, "on_each_pair's_order": {"agree": 3, "disagree": 0}, "mean_difference": 0.203, "mean_absolute_difference_as_percent_of_the_mean_size": 10.4, "mean_absolute_difference_in_changes_between_members_as_percent_of_their_mean_size": 12.4}, "CCSD(T) against ωB97M-V": {"on_each_member's_sign": {"agree": 3, "disagree": 0}, "on_each_pair's_order": {"agree": 3, "disagree": 0}, "mean_difference": 0.0567, "mean_absolute_difference_as_percent_of_the_mean_size": 3.6, "mean_absolute_difference_in_changes_between_members_as_percent_of_their_mean_size": 8.3}}}, {"quantity": "the threshold at 0 K of dissociative ionisation, in eV", "methods_and_checks": ["A threshold is the least energy that an electron has to bring for the parts at rest, with no barrier or resonance calculated, and a negative one means that the step gives out energy. Single points in PySCF, in a triple-zeta basis with diffuse functions (quadruple zeta for CCSD(T)), on ωB97X-D3(BJ) structures, with a shared spin–orbit shift and, unless the value is vertical, zero-point energy. A member may never have been made. Each ion has the lowest form that any start reached. Other isomers weren't searched for, and may lie lower. The check that follows covers only the members that are marked as within it. On 16 measured thresholds of dissociative ionisation (of halomethanes, three hydrides and three carbonyls), ωB97M-V is off by a mean of 0.25 eV (2.1%), which passes the limit of 3% that was set beforehand, as do its trends."], "members": [{"member": "e⁻ + AlH → Al⁺ + H + 2 e⁻", "ωB97M-V": 8.77, "PBE0-D3(BJ)": 8.97, "r²SCAN-D4": 9.06, "B2GP-PLYP-D3(BJ)": 8.84, "CCSD(T)": 9.02}, {"member": "e⁻ + AlH(OH) → Al(OH)⁺ + H + 2 e⁻", "ωB97M-V": 10.37, "PBE0-D3(BJ)": 10.4, "r²SCAN-D4": 10.42, "B2GP-PLYP-D3(BJ)": 10.31, "CCSD(T)": 10.42}, {"member": "e⁻ + AlH(OH)2 → Al(OH)2⁺ + H + 2 e⁻", "note": "Al(OH)2⁺ keeps 2 imaginary modes, of up to 89i cm⁻¹, which pushing the atoms that way didn't remove.", "ωB97M-V": 10.87, "PBE0-D3(BJ)": 10.83, "r²SCAN-D4": 10.87, "B2GP-PLYP-D3(BJ)": 10.81, "CCSD(T)": 10.92}], "agreement": {"margin": 0.05, "all methods": {"on_each_member's_sign": {"agree": 3, "disagree": 0}, "on_each_pair's_order": {"agree": 3, "disagree": 0}}, "PBE0-D3(BJ) against ωB97M-V": {"on_each_member's_sign": {"agree": 3, "disagree": 0}, "on_each_pair's_order": {"agree": 3, "disagree": 0}, "mean_difference": 0.0633, "mean_absolute_difference_as_percent_of_the_mean_size": 0.9, "mean_absolute_difference_in_changes_between_members_as_percent_of_their_mean_size": 11.4}, "r²SCAN-D4 against ωB97M-V": {"on_each_member's_sign": {"agree": 3, "disagree": 0}, "on_each_pair's_order": {"agree": 3, "disagree": 0}, "mean_difference": 0.113, "mean_absolute_difference_as_percent_of_the_mean_size": 1.1, "mean_absolute_difference_in_changes_between_members_as_percent_of_their_mean_size": 13.8}, "B2GP-PLYP-D3(BJ) against ωB97M-V": {"on_each_member's_sign": {"agree": 3, "disagree": 0}, "on_each_pair's_order": {"agree": 3, "disagree": 0}, "mean_difference": -0.0167, "mean_absolute_difference_as_percent_of_the_mean_size": 0.6, "mean_absolute_difference_in_changes_between_members_as_percent_of_their_mean_size": 6.2}, "CCSD(T) against ωB97M-V": {"on_each_member's_sign": {"agree": 3, "disagree": 0}, "on_each_pair's_order": {"agree": 3, "disagree": 0}, "mean_difference": 0.117, "mean_absolute_difference_as_percent_of_the_mean_size": 1.2, "mean_absolute_difference_in_changes_between_members_as_percent_of_their_mean_size": 9.5}}}, {"quantity": "the threshold at 0 K of dissociative attachment, with the electron on what remains, in eV", "methods_and_checks": ["A threshold is the least energy that an electron has to bring for the parts at rest, with no barrier or resonance calculated, and a negative one means that the step gives out energy. Single points in PySCF, in a triple-zeta basis with diffuse functions (quadruple zeta for CCSD(T)), on ωB97X-D3(BJ) structures, with a shared spin–orbit shift and, unless the value is vertical, zero-point energy. A member may never have been made. Each ion has the lowest form that any start reached. Other isomers weren't searched for, and may lie lower. Thresholds of attachment aren't checked against measurements."], "members": [{"member": "e⁻ + AlH → Al⁻ + H", "ωB97M-V": 2.8, "PBE0-D3(BJ)": 2.38, "r²SCAN-D4": 2.32, "B2GP-PLYP-D3(BJ)": 2.66, "CCSD(T)": 2.62}, {"member": "e⁻ + AlH(OH)2 → Al(OH)2⁻ + H", "ωB97M-V": 2.23, "PBE0-D3(BJ)": 2.12, "r²SCAN-D4": 2.24, "B2GP-PLYP-D3(BJ)": 2.25, "CCSD(T)": 2.21}], "agreement": {"margin": 0.05, "all methods": {"on_each_member's_sign": {"agree": 2, "disagree": 0}, "on_each_pair's_order": {"agree": 1, "disagree": 0}}, "PBE0-D3(BJ) against ωB97M-V": {"on_each_member's_sign": {"agree": 2, "disagree": 0}, "on_each_pair's_order": {"agree": 1, "disagree": 0}, "mean_difference": -0.265, "mean_absolute_difference_as_percent_of_the_mean_size": 10.5, "mean_absolute_difference_in_changes_between_members_as_percent_of_their_mean_size": 54.4}, "r²SCAN-D4 against ωB97M-V": {"on_each_member's_sign": {"agree": 2, "disagree": 0}, "on_each_pair's_order": {"agree": 1, "disagree": 0}, "mean_difference": -0.235, "mean_absolute_difference_as_percent_of_the_mean_size": 9.7, "mean_absolute_difference_in_changes_between_members_as_percent_of_their_mean_size": 86.0}, "B2GP-PLYP-D3(BJ) against ωB97M-V": {"on_each_member's_sign": {"agree": 2, "disagree": 0}, "on_each_pair's_order": {"agree": 1, "disagree": 0}, "mean_difference": -0.06, "mean_absolute_difference_as_percent_of_the_mean_size": 3.2, "mean_absolute_difference_in_changes_between_members_as_percent_of_their_mean_size": 28.1}, "CCSD(T) against ωB97M-V": {"on_each_member's_sign": {"agree": 2, "disagree": 0}, "on_each_pair's_order": {"agree": 1, "disagree": 0}, "mean_difference": -0.1, "mean_absolute_difference_as_percent_of_the_mean_size": 4.0, "mean_absolute_difference_in_changes_between_members_as_percent_of_their_mean_size": 28.1}}}]}